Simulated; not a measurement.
{"material": "amorphous Hf₅₉Si₄₁ oxide", "family": "amorphous high-κ oxides", "design": {"base": "Hf", "second": "Si", "second_percent": 41, "third": null, "third_percent": 0, "fourth": null, "fourth_percent": 0, "nitrogen": 0}, "nominal_atomic_percent": {"Hf": 19.67, "O": 66.67, "Si": 13.67}, "method": "One cell of this glass, which learned potentials quenched from the melt and DFT then relaxed. One cell's values scatter about the glass's. Springs kept the hot anions from pairing. So fast a quench leaves more disorder than a real glass has, and the composition may really crystallise or unmix. VASP then calculated the cells in r²SCAN+rVV10 at one k-point, without spin. A cell counts as relaxed if no force is over 0.15 eV/Å. A learned potential proposes how the ions follow a strain or a field, and directions in which it slides are pinned. That can leave one cell's modulus a fifth too high. The moduli are Voigt's averages, an upper bound. Neighbours are counted within 1.32 times the cation's usual distance to its three nearest anions, and their means are over the cations. The mean bond length averages each kind of bond's median. The formation energy is from the elements' crystals and molecules, whose runs had their own cutoff and k-meshes, with no correction. The electrons' responses are plain r²SCAN's. The spectrum is of independent electrons on a finer mesh, with the empty bands raised by HSE06's shift. Tauc's line is fitted where α is 30,000 to 200,000 per cm, and no gap is given where it ends well below the cells' lowest transitions. The index is at 633 nm, from ε∞ in a finite field, with that spectrum's dispersion.", "check_against_measurements": {"summary": "Against measurements on dense films and bulk glasses of oxides and oxynitrides, this method's mean error, and its root-mean-square error in a change, were: density 1% low and 5% (45 cases); Young's modulus 18% low and 21% (29 cases); index 1% high and 3% (34 cases); dielectric constant κ 3% low and 37% (76 cases); Tauc gap 13% low and 23% (31 cases, and 1 with no value). Over amorphous materials of all sorts, they were 1% high and 2% for 50 bond lengths, and 1% high and 13% for 53 coordination numbers. No formation energy or thermal conductivity was compared.", "properties": {"density": {"bar": "met", "least_change_taken_as_resolved": "12%"}, "Young's modulus": {"bar": "missed, with an error in a change of 21% (23% among films), against a bar of 11% and 64% for predicting no change", "least_change_taken_as_resolved": "26%"}, "refractive index": {"bar": "missed, with an error in a change of 4.1% among films, against a bar of 3.5% and 19% for predicting no change", "least_change_taken_as_resolved": "7%"}, "dielectric constant κ": {"bar": "missed, with an error in a change of 37% (45% among films), against a bar of 15% and 90% for predicting no change", "least_change_taken_as_resolved": "57%"}, "Tauc gap": {"bar": "missed, with an error in a change of 23%, against a bar of 9% and 39% for predicting no change", "least_change_taken_as_resolved": "26%"}, "mean bond length": {"bar": "missed, with an error in a change of 2.7% among films, against a bar of 2% and 22% for predicting no change", "least_change_taken_as_resolved": "4%"}, "mean coordination number": {"bar": "missed, with an error in a change of 13% (15% among films), against a bar of 10% and 69% for predicting no change", "least_change_taken_as_resolved": "17%"}}}, "atoms_in_the_cell": {"Hf": 20, "O": 68, "Si": 14}, "density_g_per_cm3": 6.289, "youngs_modulus_gpa": 95.403, "mean_coordination": 5.294, "mean_bond_length_angstrom": 1.95, "formation_energy_ev_per_atom": -3.36, "static_dielectric_constant": 10.724, "refractive_index": 1.826, "tauc_gap_ev": 5.837, "bulk_modulus_gpa": 69.873, "shear_modulus_gpa": 37.488, "electronic_dielectric_constant": 3.26, "hse06_gap_between_levels_at_gamma_ev": 5.428, "failures": [], "structure_from_the_learned_potential": {"cubic_cell_side_angstrom": 11.082, "positions_angstrom": {"Hf": [[3.617, 5.873, 6.569], [9.66, 6.064, 8.802], [4.341, 2.978, 7.371], [3.783, 7.673, 3.43], [6.895, 5.302, 7.718], [5.537, 10.634, 5.639], [0.169, 1.486, 3.14], [9.05, 9.376, 2.652], [6.871, 1.674, 9.564], [6.342, 5.39, 4.528], [8.539, 8.077, 6.573], [9.694, 6.232, 3.67], [4.646, 7.393, 9.786], [0.927, 9.442, 3.874], [3.759, 2.755, 3.978], [6.771, 7.118, 1.529], [2.293, 3.006, 1.047], [9.43, 3.507, 5.679], [10.064, 11.08, 5.734], [0.666, 7.478, 6.474]], "O": [[2.426, 0.024, 10.158], [10.84, 4.573, 4.533], [1.644, 3.088, 3.855], [5.987, 3.249, 8.435], [7.809, 5.056, 9.57], [2.133, 1.109, 1.881], [6.721, 9.298, 6.8], [2.76, 4.285, 7.998], [0.821, 0.315, 4.651], [8.303, 4.84, 4.266], [0.285, 3.085, 8.885], [1.679, 5.781, 5.636], [10.626, 8.156, 3.278], [7.246, 2.91, 0.015], [10.261, 7.772, 7.813], [8.919, 4.678, 7.261], [4.49, 6.693, 5.048], [4.998, 6.225, 8.221], [10.444, 5.516, 2.027], [3.154, 3.951, 5.517], [5.41, 4.652, 6.338], [5.045, 1.006, 10.132], [8.172, 7.439, 3.004], [10.014, 1.735, 6.931], [2.133, 8.075, 4.627], [0.145, 9.336, 5.827], [7.946, 7.077, 8.204], [9.595, 8.811, 0.824], [7.17, 6.562, 5.952], [3.623, 0.776, 3.937], [3.16, 6.57, 10.781], [0.757, 3.463, 6.445], [2.955, 2.551, 10.416], [5.807, 3.379, 3.947], [6.303, 7.411, 10.711], [7.347, 10.731, 9.37], [6.58, 0.629, 7.178], [2.766, 6.368, 2.335], [1.731, 9.844, 7.995], [0.182, 2.919, 1.504], [2.683, 7.61, 7.292], [0.439, 9.315, 10.191], [5.263, 9.429, 3.93], [5.6, 6.267, 2.91], [3.853, 9.937, 6.402], [9.777, 1.806, 4.393], [4.703, 11.001, 1.775], [8.967, 10.16, 7.292], [1.035, 7.651, 0.936], [3.795, 3.43, 2.134], [8.855, 9.929, 4.654], [0.475, 5.589, 8.038], [6.62, 0.743, 4.319], [3.423, 1.435, 8.126], [4.896, 8.361, 1.716], [1.325, 4.91, 0.546], [7.553, 2.853, 5.822], [10.326, 6.851, 10.428], [4.95, 1.91, 5.748], [10.606, 10.787, 2.527], [7.115, 9.608, 1.916], [7.57, 5.35, 1.101], [8.873, 1.987, 9.209], [0.056, 0.521, 8.99], [9.671, 4.214, 10.961], [2.62, 9.687, 2.698], [4.147, 9.073, 8.908], [9.962, 6.964, 5.532]], "Si": [[1.141, 10.482, 9.369], [3.169, 9.185, 7.633], [10.845, 8.195, 0.058], [3.514, 1.173, 9.735], [7.429, 10.477, 7.808], [2.082, 6.439, 0.884], [5.571, 9.734, 2.317], [1.328, 4.224, 5.084], [3.257, 0.081, 2.517], [10.302, 1.837, 8.556], [1.115, 4.099, 7.924], [7.994, 4.325, 11.017], [6.424, 2.197, 4.939], [10.819, 4.42, 0.98]]}}, "structure_relaxed_by_dft": {"cubic_cell_side_angstrom": 11.007, "positions_angstrom": {"Hf": [[3.632, 5.841, 6.527], [9.58, 6.043, 8.71], [4.306, 2.93, 7.312], [3.773, 7.619, 3.392], [6.851, 5.268, 7.661], [5.48, 10.587, 5.594], [0.144, 1.479, 3.094], [8.965, 9.284, 2.68], [6.801, 1.656, 9.495], [6.31, 5.389, 4.467], [8.504, 8.059, 6.472], [9.636, 6.169, 3.65], [4.643, 7.398, 9.719], [0.929, 9.369, 3.859], [3.783, 2.72, 3.926], [6.748, 7.099, 1.502], [2.279, 2.999, 1.04], [9.394, 3.485, 5.638], [9.986, 0.004, 5.706], [0.682, 7.42, 6.457]], "O": [[2.397, 10.985, 10.137], [10.8, 4.525, 4.454], [1.671, 3.052, 3.794], [5.926, 3.244, 8.388], [7.737, 5.04, 9.508], [2.077, 1.098, 1.859], [6.652, 9.253, 6.758], [2.763, 4.265, 7.947], [0.827, 0.325, 4.592], [8.266, 4.756, 4.249], [0.262, 3.136, 8.838], [1.704, 5.742, 5.576], [10.55, 8.079, 3.275], [7.145, 2.888, 0.037], [10.181, 7.768, 7.762], [8.906, 4.652, 7.217], [4.51, 6.672, 5.009], [4.987, 6.212, 8.162], [10.372, 5.519, 1.973], [3.161, 3.899, 5.473], [5.39, 4.615, 6.274], [4.988, 0.978, 10.061], [8.066, 7.36, 3.079], [9.987, 1.722, 6.896], [2.135, 8.016, 4.615], [0.137, 9.287, 5.794], [7.884, 7.045, 8.127], [9.423, 8.583, 0.863], [7.159, 6.53, 5.879], [3.615, 0.745, 3.896], [3.158, 6.555, 10.703], [0.761, 3.446, 6.389], [2.89, 2.518, 10.323], [5.816, 3.364, 3.918], [6.316, 7.378, 10.603], [7.3, 10.632, 9.372], [6.487, 0.648, 7.216], [2.732, 6.286, 2.336], [1.673, 9.737, 7.989], [0.17, 2.918, 1.5], [2.708, 7.572, 7.248], [0.312, 9.287, 10.189], [5.207, 9.371, 3.873], [5.528, 6.234, 2.837], [3.778, 9.916, 6.336], [9.681, 1.765, 4.373], [4.658, 10.948, 1.711], [8.894, 10.133, 7.269], [1.039, 7.626, 0.954], [3.824, 3.373, 2.081], [8.76, 9.743, 4.705], [0.506, 5.615, 7.94], [6.645, 0.723, 4.299], [3.361, 1.385, 8.047], [4.836, 8.311, 1.638], [1.323, 4.884, 0.504], [7.522, 2.818, 5.86], [10.337, 6.72, 10.355], [4.942, 1.866, 5.684], [10.481, 10.692, 2.522], [7.063, 9.525, 1.892], [7.545, 5.324, 1.119], [8.784, 2.015, 9.135], [0.06, 0.567, 8.995], [9.586, 4.142, 10.872], [2.598, 9.601, 2.65], [4.146, 9.089, 8.847], [9.938, 6.886, 5.506]], "Si": [[1.088, 10.4, 9.36], [3.14, 9.156, 7.589], [10.732, 8.088, 0.09], [3.459, 1.131, 9.661], [7.353, 10.401, 7.801], [2.074, 6.402, 0.873], [5.512, 9.676, 2.257], [1.359, 4.191, 5.023], [3.217, 0.076, 2.468], [10.231, 1.861, 8.521], [1.121, 4.109, 7.861], [7.918, 4.291, 10.947], [6.435, 2.187, 4.908], [10.742, 4.41, 0.939]]}}, "run_times": ["melt and quench on the learned potential PET-MAD-S 1.6 (with VASP's single points, to correct its pressure), 5 runs (99 to 102 atoms): 5,980 to 8,177 s each on 4 vCPUs (AMD EPYC).", "r²SCAN+rVV10 relaxation in VASP, 6 runs (99 to 102 atoms): 258 to 719 s each on 16 vCPUs (AMD EPYC, Intel Xeon).", "r²SCAN response to a field in VASP, 4 runs (102 atoms): 1,196 to 2,881 s each on 16 vCPUs (AMD EPYC, Intel Xeon).", "r²SCAN+rVV10 force constants in VASP, 4 runs (102 atoms): 516 to 762 s each on 16 vCPUs (AMD EPYC, Intel Xeon).", "r²SCAN+rVV10 elastic constants in VASP, 6 runs (99 to 102 atoms): 845 to 1,359 s each on 16 vCPUs (AMD EPYC, Intel Xeon).", "HSE06 levels in VASP, 4 runs (102 atoms): 194 to 267 s each on 16 vCPUs (AMD EPYC, Intel Xeon).", "r²SCAN optical spectrum in VASP, 4 runs (102 atoms): 442 to 910 s each on 16 vCPUs (AMD EPYC, Intel Xeon).", "melt and quench on the learned potential PET-MAD-S 1.6 (102 atoms): 8,624 s on 4 vCPUs (AMD EPYC)."]}